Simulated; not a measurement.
{"material": "amorphous Al₀.₆Sc₀.₄O₀.₉₁N₀.₃₉ on monolayer WSe₂", "family": "amorphous insulators on monolayer channels", "design": {"channel": "WSe2", "host": "Al", "guest": "Sc", "share": 0.4, "nitrogen": 0.3}, "what": "one cell of amorphous Al₀.₆Sc₀.₄O₀.₉₁N₀.₃₉", "formula": "Al31Sc21N20O48", "method": "Quenched from the melt with the learned potential PET-MAD, which also gave the vibrations, and relaxed with its cell in r²SCAN (our DFT code). The gap with vibrations is from one snapshot, so its difference from the gap at rest is noisy. A gap is at Γ. It passes over one filled level for every 20 anions, and up to as many empty ones that are spread over fewer than ten atoms. The number of empty levels that are passed over is 1 in r²SCAN, 0 in HSE06, and in dielectric-dependent PBE0 0 at rest and 0 in the snapshot. So those four gaps may not all end on the same level. With no empty level passed over in each, and the same filled ones, the gaps would be 3.37, 4.29, 5.08 and 4.89 eV. Our DFT code is version 0.2.0, and VASP is version 6.6.1, in our patched build r10. PET-MAD gives forces in two ways, as the gradient of its energy and by a quicker direct prediction, which needn't agree with it. This cell was quenched with the gradient, and the glasses in the method's own check against measurements with the direct forces. The optical permittivity is from r²SCAN in VASP.", "check_against_measurements": {"summary": "This method failed its check, against 20 barriers for holes by photoemission on MoS₂ and WS₂ of one or more layers. A change of insulator was 1.31 eV off (root mean square), where 0.5 was allowed and predicting no change gives 1.28. The values were 1.0 eV off, and the worst, one each of TiO₂ and ZnO, 2.5 eV. Three changes of channel on silica were 0.95 eV off, against 0.57. Six conduction edges by internal photoemission were from 0.4 eV too low to 1.4 eV too high. These figures are from before hydrogen was tethered to the anions in the melt. The channel's gap, which the barrier for electrons subtracts, is unchecked, as are the density, the permittivity and the bonds.", "properties": {}}, "caveats": ["By our own rule, a cell is partly crystallised if its cations' strongest Bragg peak is over half a perfect crystal's. Glassy ones have 0.15 to 0.4 of it, and some lie between.", "The hybrid's gaps of these glasses can miss those of real films by about 2 eV either way. Silica's is 9.9 eV against a measured 8.9 (Afanas'ev and Stesmans, 2000)."], "quench_ps": 14.4, "partly_crystallised": false, "density_g_cm3": 3.234, "optical_permittivity_zz": 3.904, "gap_ev": {"r2scan": 3.483, "hse06": 4.29, "dielectric_dependent_pbe0": 5.08, "dielectric_dependent_pbe0_with_vibrations": 4.893}, "cations": {"Al": {"anions_around": 4.129, "median_bond_angstrom": 1.82}, "Sc": {"anions_around": 5.714, "median_bond_angstrom": 2.138}}, "largest_force_left_ev_angstrom": 0.023, "structure_from_learned_potential": {"lattice_angstrom": [[11.339, 0.0, 0.0], [0.0, 11.339, 0.0], [0.0, 0.0, 11.339]], "sites_fractional": [["N", 0.9945, 0.4915, 0.8692], ["O", 0.9282, 0.7596, 0.82], ["N", 0.5931, 0.911, 0.076], ["O", 0.7012, 0.93, 0.5273], ["N", 0.9804, 0.6256, 0.4363], ["O", 0.9856, 0.1334, 0.9075], ["O", 0.2267, 0.6945, 0.3144], ["Sc", 0.786, 0.9177, 0.6806], ["Sc", 0.9536, 0.9493, 0.9114], ["Sc", 0.8706, 0.4408, 0.9975], ["O", 0.1143, 0.6384, 0.7173], ["N", 0.4296, 0.8039, 0.2116], ["O", 0.6327, 0.6559, 0.1503], ["N", 0.6112, 0.1751, 0.5027], ["Al", 0.2695, 0.6569, 0.6713], ["N", 0.5546, 0.691, 0.6337], ["Al", 0.3673, 0.2883, 0.3105], ["Al", 0.4803, 0.3716, 0.6793], ["Sc", 0.0686, 0.6682, 0.9213], ["Sc", 0.1341, 0.8581, 0.1114], ["O", 0.5028, 0.2219, 0.731], ["Sc", 0.2072, 0.5944, 0.1575], ["Sc", 0.3028, 0.1964, 0.775], ["Al", 0.6724, 0.0471, 0.4279], ["Sc", 0.0202, 0.7936, 0.6592], ["Sc", 0.5087, 0.8376, 0.7604], ["Al", 0.5057, 0.1215, 0.6087], ["O", 0.0928, 0.3873, 0.6261], ["O", 0.8004, 0.098, 0.1016], ["Al", 0.0647, 0.0735, 0.6667], ["Al", 0.2542, 0.1852, 0.4731], ["Al", 0.3057, 0.8273, 0.3212], ["Sc", 0.0301, 0.1682, 0.0717], ["O", 0.2012, 0.2967, 0.9028], ["Sc", 0.7131, 0.4783, 0.2352], ["Sc", 0.8733, 0.954, 0.2059], ["Al", 0.4452, 0.8078, 0.0284], ["O", 0.0339, 0.3605, 0.0673], ["O", 0.1019, 0.8528, 0.9204], ["N", 0.4885, 0.658, 0.935], ["Sc", 0.9968, 0.3896, 0.2561], ["N", 0.2525, 0.573, 0.5273], ["Al", 0.4771, 0.0523, 0.996], ["N", 0.2038, 0.0471, 0.747], ["O", 0.3753, 0.1531, 0.9345], ["Al", 0.3576, 0.5398, 0.9201], ["O", 0.3606, 0.5633, 0.7622], ["O", 0.3505, 0.1244, 0.5776], ["N", 0.8135, 0.8631, 0.014], ["Al", 0.277, 0.068, 0.2108], ["Al", 0.2983, 0.2573, 0.0201], ["O", 0.4102, 0.3983, 0.9733], ["Al", 0.8048, 0.1863, 0.2317], ["Al", 0.7169, 0.0155, 0.9907], ["N", 0.5845, 0.4521, 0.7744], ["O", 0.4432, 0.9258, 0.9048], ["O", 0.4979, 0.9629, 0.6378], ["O", 0.8709, 0.4849, 0.1774], ["Al", 0.237, 0.417, 0.5734], ["O", 0.289, 0.829, 0.031], ["O", 0.5059, 0.447, 0.5374], ["Al", 0.0077, 0.2709, 0.5484], ["Al", 0.1347, 0.6037, 0.406], ["O", 0.9661, 0.9603, 0.7111], ["O", 0.3498, 0.3104, 0.1592], ["N", 0.7859, 0.3203, 0.8719], ["O", 0.3234, 0.1437, 0.3371], ["Al", 0.8676, 0.1867, 0.8203], ["Al", 0.8799, 0.5064, 0.4846], ["Sc", 0.5372, 0.8389, 0.4946], ["O", 0.1407, 0.491, 0.285], ["O", 0.2031, 0.1509, 0.1023], ["O", 0.9483, 0.1956, 0.6768], ["O", 0.3668, 0.8547, 0.4608], ["Sc", 0.8756, 0.77, 0.41], ["O", 0.4013, 0.5501, 0.1977], ["O", 0.3247, 0.3526, 0.6822], ["Al", 0.5165, 0.5984, 0.7652], ["O", 0.129, 0.8898, 0.5391], ["Sc", 0.6293, 0.3332, 0.4299], ["O", 0.5167, 0.646, 0.393], ["O", 0.9678, 0.9099, 0.3533], ["Sc", 0.2586, 0.9107, 0.863], ["O", 0.4971, 0.3766, 0.308], ["O", 0.6061, 0.1314, 0.9694], ["O", 0.7254, 0.307, 0.2805], ["Sc", 0.7661, 0.4775, 0.7754], ["N", 0.1001, 0.1323, 0.5035], ["Al", 0.4656, 0.4153, 0.1299], ["O", 0.5612, 0.9638, 0.3554], ["N", 0.6191, 0.4276, 0.0739], ["Al", 0.118, 0.4194, 0.9462], ["N", 0.2002, 0.9447, 0.2785], ["Al", 0.7064, 0.7996, 0.1219], ["O", 0.8847, 0.5039, 0.6427], ["O", 0.4189, 0.0492, 0.1458], ["N", 0.7593, 0.5942, 0.9243], ["N", 0.2109, 0.5495, 0.9793], ["O", 0.7877, 0.0455, 0.8395], ["O", 0.0709, 0.6965, 0.1024], ["O", 0.8678, 0.789, 0.5856], ["Al", 0.0961, 0.9748, 0.4095], ["Al", 0.5981, 0.5807, 0.5175], ["Al", 0.4993, 0.6677, 0.2388], ["Al", 0.5128, 0.9421, 0.2136], ["O", 0.9427, 0.3635, 0.4408], ["Al", 0.0243, 0.5045, 0.7122], ["O", 0.6871, 0.827, 0.7974], ["N", 0.2843, 0.3435, 0.4372], ["Sc", 0.3785, 0.5113, 0.4042], ["O", 0.7851, 0.0679, 0.3267], ["O", 0.0132, 0.9859, 0.0954], ["Sc", 0.293, 0.9405, 0.604], ["Sc", 0.6041, 0.3063, 0.9139], ["Al", 0.6193, 0.5764, 0.0027], ["O", 0.9575, 0.2178, 0.2303], ["N", 0.7226, 0.5116, 0.4371], ["Al", 0.7907, 0.7502, 0.8905], ["N", 0.3131, 0.8057, 0.7243], ["O", 0.7777, 0.8103, 0.259]]}, "structure_after_r2scan": {"lattice_angstrom": [[11.751, 0.049, 0.093], [0.049, 11.203, -0.133], [0.093, -0.133, 11.034]], "sites_fractional": [["N", 0.0014, 0.4936, 0.8716], ["O", 0.926, 0.7638, 0.8171], ["N", 0.6068, 0.9267, 0.0799], ["O", 0.695, 0.9349, 0.5403], ["N", 0.9815, 0.6081, 0.4183], ["O", 0.9819, 0.1414, 0.9101], ["O", 0.2234, 0.6994, 0.313], ["Sc", 0.7919, 0.9177, 0.6827], ["Sc", 0.9528, 0.953, 0.9152], ["Sc", 0.8733, 0.4458, 0.9905], ["O", 0.1144, 0.6403, 0.7168], ["N", 0.4311, 0.8044, 0.2047], ["O", 0.6329, 0.661, 0.1493], ["N", 0.6025, 0.1749, 0.5024], ["Al", 0.2671, 0.657, 0.6735], ["N", 0.5539, 0.6975, 0.6373], ["Al", 0.3765, 0.2809, 0.3124], ["Al", 0.4673, 0.3784, 0.6833], ["Sc", 0.0749, 0.6692, 0.9197], ["Sc", 0.1213, 0.8564, 0.123], ["O", 0.4936, 0.2284, 0.7342], ["Sc", 0.211, 0.5996, 0.1506], ["Sc", 0.3023, 0.1928, 0.7741], ["Al", 0.6748, 0.0461, 0.4312], ["Sc", 0.0214, 0.7966, 0.6575], ["Sc", 0.5163, 0.8413, 0.7683], ["Al", 0.4992, 0.1226, 0.6105], ["O", 0.0921, 0.3885, 0.6206], ["O", 0.7989, 0.1049, 0.1046], ["Al", 0.0667, 0.076, 0.6696], ["Al", 0.2557, 0.1843, 0.4751], ["Al", 0.3077, 0.8274, 0.318], ["Sc", 0.0374, 0.1758, 0.075], ["O", 0.2027, 0.2903, 0.9088], ["Sc", 0.7082, 0.4789, 0.2337], ["Sc", 0.8708, 0.9573, 0.2034], ["Al", 0.4202, 0.7887, 0.03], ["O", 0.0353, 0.3665, 0.0699], ["O", 0.0995, 0.8567, 0.9217], ["N", 0.4841, 0.6525, 0.9365], ["Sc", 0.995, 0.4064, 0.2563], ["N", 0.25, 0.5741, 0.5243], ["Al", 0.4831, 0.0457, 0.9982], ["N", 0.2003, 0.0447, 0.7501], ["O", 0.373, 0.1366, 0.9323], ["Al", 0.3581, 0.5314, 0.9155], ["O", 0.3653, 0.5608, 0.7546], ["O", 0.3478, 0.1239, 0.5826], ["N", 0.8182, 0.8652, 0.0189], ["Al", 0.2809, 0.0657, 0.2108], ["Al", 0.3009, 0.2483, 0.0211], ["O", 0.4113, 0.3912, 0.9672], ["Al", 0.81, 0.1921, 0.2395], ["Al", 0.7174, 0.0226, 0.9937], ["N", 0.5819, 0.4538, 0.7716], ["O", 0.4347, 0.9103, 0.9228], ["O", 0.4908, 0.9648, 0.6456], ["O", 0.8609, 0.4851, 0.1745], ["Al", 0.234, 0.4178, 0.5734], ["O", 0.2705, 0.7976, 0.0381], ["O", 0.5006, 0.4523, 0.5388], ["Al", 0.0094, 0.2691, 0.544], ["Al", 0.1365, 0.6, 0.4009], ["O", 0.9699, 0.9639, 0.7116], ["O", 0.3594, 0.302, 0.1583], ["N", 0.7842, 0.3268, 0.8652], ["O", 0.3305, 0.1372, 0.3412], ["Al", 0.8688, 0.1903, 0.8197], ["Al", 0.8765, 0.5034, 0.4848], ["Sc", 0.537, 0.8415, 0.497], ["O", 0.1485, 0.4886, 0.2759], ["O", 0.2053, 0.1492, 0.1068], ["O", 0.9515, 0.1971, 0.6753], ["O", 0.3726, 0.8551, 0.4575], ["Sc", 0.8888, 0.7621, 0.3961], ["O", 0.4031, 0.5508, 0.196], ["O", 0.317, 0.3532, 0.6847], ["Al", 0.5136, 0.601, 0.7651], ["O", 0.1321, 0.8845, 0.5358], ["Sc", 0.6239, 0.3339, 0.4329], ["O", 0.5196, 0.6465, 0.3919], ["O", 0.9813, 0.9017, 0.3369], ["Sc", 0.2545, 0.9134, 0.871], ["O", 0.4973, 0.3754, 0.3077], ["O", 0.6027, 0.1311, 0.9602], ["O", 0.7198, 0.3078, 0.2818], ["Sc", 0.7565, 0.4798, 0.7658], ["N", 0.1052, 0.131, 0.5015], ["Al", 0.4655, 0.4123, 0.1275], ["O", 0.5694, 0.9592, 0.3559], ["N", 0.6134, 0.4287, 0.0716], ["Al", 0.1199, 0.4173, 0.9462], ["N", 0.2046, 0.944, 0.277], ["Al", 0.7062, 0.8063, 0.1244], ["O", 0.8874, 0.5115, 0.6452], ["O", 0.4192, 0.0461, 0.1473], ["N", 0.7565, 0.5951, 0.9206], ["N", 0.2141, 0.5465, 0.971], ["O", 0.7922, 0.0489, 0.8399], ["O", 0.0659, 0.6903, 0.1043], ["O", 0.8779, 0.796, 0.5727], ["Al", 0.0993, 0.9719, 0.4064], ["Al", 0.5958, 0.583, 0.5187], ["Al", 0.501, 0.6676, 0.2357], ["Al", 0.5155, 0.943, 0.2124], ["O", 0.9369, 0.3585, 0.4412], ["Al", 0.0229, 0.5067, 0.7104], ["O", 0.6896, 0.8307, 0.8017], ["N", 0.2901, 0.3427, 0.4369], ["Sc", 0.3802, 0.5102, 0.4045], ["O", 0.7929, 0.0725, 0.3382], ["O", 0.011, 0.9924, 0.0979], ["Sc", 0.2911, 0.9367, 0.6055], ["Sc", 0.6042, 0.3072, 0.9079], ["Al", 0.6183, 0.5765, 0.9994], ["O", 0.9551, 0.2282, 0.2311], ["N", 0.7216, 0.511, 0.4458], ["Al", 0.7936, 0.7519, 0.8914], ["N", 0.3106, 0.8055, 0.7296], ["O", 0.7797, 0.8113, 0.2628]]}, "run_times": ["r²SCAN and HSE06 on the channel in our DFT code, 2 runs (3 to 12 atoms): 24 to 45 s each on 16 vCPUs (AMD EPYC, Intel Xeon).", "melt and quench of the film with PET-MAD, 16 runs (150 atoms): 1,250 to 2,654 s each on 4 vCPUs (AMD EPYC, Intel Xeon).", "relaxation of the sheet on the film with PET-MAD and D3, 16 runs (186 atoms): 527 to 788 s each on 4 vCPUs (AMD EPYC).", "r²SCAN+rVV10 relaxation of the stack in our DFT code, 16 runs (186 atoms): 102 to 157 s each on 16 vCPUs (AMD EPYC).", "melt, quench and vibrations of the glass with PET-MAD, on its energy's gradient, 6 runs (120 atoms): 4,163 to 4,284 s each on 4 vCPUs (AMD EPYC).", "r²SCAN relaxation of the glass in our DFT code, 6 runs (120 atoms): 93 to 362 s each on 16 vCPUs (AMD EPYC, Intel Xeon).", "levels of the glass in our DFT code, once with HSE06 and twice with dielectric-dependent PBE0, 6 runs (120 atoms): 163 to 599 s each on 16 vCPUs (AMD EPYC, Intel Xeon)."]}